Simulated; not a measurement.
{"guest": "Br", "face": "RuAl(100)", "about": "Br in place of Al, from the face inwards. That bears on whether it gathers at the face of a growing film of RuAl, or is buried in it. The face was cut from the crystal with a = 2.99 Å, with Al outermost.", "method": "Plane-wave PAW DFT in VASP 6.6.1, with its usual datasets at 450 eV. rev-vdW-DF2 made the structures, from the proposals of the learned potential PET-MAD. RPBE, BEEF-vdW and r²SCAN+rVV10 are single points on those, with all lengths scaled to each one's own lattice. The face is an ideal one, in a small cell with no other defect, and energies are electronic unless they say otherwise. The slab is Al40Ru32, 11.8 Å thick with its lowest 24 atoms held, in a cell of 0.72 nm² by 25.5 Å. Its k-mesh is 3×3 for structures and 4×4 shifted for energies, which are extrapolated from a Gaussian smearing of 0.2 eV, and have a dipole correction. The slab's runs have no spin, and each state was tested for a magnet from one start in rev-vdW-DF2. Against rev-vdW-DF2's, lengths are +1.0% in RPBE, +0.6% in BEEF-vdW, -0.4% in r²SCAN+rVV10. The guest is counted from HBr less ½ H2, in the gas, and the atom that it replaces from solid Al, which needn't be in equilibrium with this compound.", "search": "One Al atom was replaced in each of 3 of its planes. At each site, PET-MAD relaxed 32 starts up to 1.5 Å off the site, and DFT the lowest one or two that stayed within 2.4 Å of it and left the other atoms on theirs. Any structure in which whole planes of the film had slid was set aside, even if lower, since these values are for the unfaulted film. The guest may be lower between the atoms, on top of the face, or where a neighbour has filled the site, none of which is sought here, and nor is any barrier.", "known_errors": ["Our check against measurements, mostly quoted ones, had only lone atoms in pure metals, with no halogen and only two on a lattice site. It added the interstitials' zero-point energies. For the deepest H's energy against the enthalpy of solution in the bulk, in 14 cases (H), rev-vdW-DF2 was off by a mean 0.11 eV (24% of their mean size), and by 21% in the changes between them, which met our mark. The first figure is 42% in RPBE, 52% in BEEF-vdW and 23% in r²SCAN+rVV10. For the face's state against the deepest, beside the enthalpy of segregation, in 15 cases (C, S, Si and H), rev-vdW-DF2 was off by a mean 0.29 eV (23% of their mean size), and by 56% in the changes between them, which missed our mark. The first figure is 25% in RPBE, 25% in BEEF-vdW and 30% in r²SCAN+rVV10. Those on a lattice site were off by 0.70 eV (50%) and 0.75 eV (79%), against measurements that we had marked beforehand as weak.", "In random samples, the differences between a case's states and tops moved by a mean 0.01 eV (1% of their mean size) and at most 0.10 eV, in 174 cases, with two more k-points each way in rev-vdW-DF2. Lone atoms' formation energies then moved by a mean 0.01 eV (1% of their mean size) and at most 0.14 eV, in 171 cases. The Bader charges' grid wasn't tested.", "Our DFT code, a second code with its own datasets, differed on the energies between states and tops by a mean 0.02 eV (1% of their mean size) and at most 0.14 eV, in 122 cases, and in r²SCAN+rVV10 by a mean 0.02 eV (1% of their mean size) and at most 0.15 eV, in 122 cases. It didn't repeat the formation energies.", "On lattice sites, a larger slab moved those differences in rev-vdW-DF2 by a mean 0.11 eV (13% of their mean size) and at most 0.53 eV, in 18 cases, and the formation energies by a mean 0.09 eV (5% of their mean size) and at most 0.59 eV, in 20 cases.", "Between the atoms, a larger slab moved those differences in rev-vdW-DF2 by a mean 0.08 eV (4% of their mean size) and at most 0.37 eV, in 9 cases, and the formation energies by a mean 0.05 eV (4% of their mean size) and at most 0.20 eV, in 9 cases.", "With three times the starts, on the same potential, 1 of 119 states and 1 of 15 tops were new or over 0.05 eV lower."], "sites": [{"site_under_the_outermost_atoms_Å": 0.0, "the_guest_lies": "in the site", "formation_energy_eV": {"rev-vdW-DF2": 1.76, "RPBE": 2.3, "BEEF-vdW": 1.98, "r²SCAN+rVV10": 2.05, "range": "0.54 eV, 27% of their mean size", "signs": "agree"}, "energy_over_that_at_5.8_Å_eV": {"rev-vdW-DF2": -2.56, "RPBE": -2.76, "BEEF-vdW": -2.77, "r²SCAN+rVV10": -2.71, "range": "0.21 eV, 8% of their mean size", "signs": "agree"}, "in_rev-vdW-DF2": {"move_off_the_site_Å": 0.37, "height_over_the_clean_face's_outermost_atoms_Å": 0.37, "nearest_neighbours_Å": {"Ru": [2.54, 2.54, 2.54, 2.54]}, "bader_charge_e": -0.32, "largest_move_of_a_film_atom_Å": 0.14, "it_and_its_neighbours_Å": "Br 0.00 0.00 0.37; Ru -2.05 0.00 -1.13; Ru 0.00 2.05 -1.13; Ru 0.00 -2.05 -1.13; Ru 2.05 0.00 -1.13"}}, {"site_under_the_outermost_atoms_Å": 2.8, "the_guest_lies": "in the site", "formation_energy_eV": {"rev-vdW-DF2": 4.37, "RPBE": 5.06, "BEEF-vdW": 4.79, "r²SCAN+rVV10": 5.05, "range": "0.69 eV, 14% of their mean size", "signs": "agree"}, "energy_over_that_at_5.8_Å_eV": {"rev-vdW-DF2": 0.05, "RPBE": 0.0, "BEEF-vdW": 0.03, "r²SCAN+rVV10": 0.29, "range": "0.29 eV, of values near zero", "signs": "too near zero to tell"}, "in_rev-vdW-DF2": {"move_off_the_site_Å": 0.13, "height_over_the_clean_face's_outermost_atoms_Å": -2.95, "nearest_neighbours_Å": {"Ru": [2.49, 2.49, 2.49, 2.49, 2.77, 2.77, 2.77, 2.77], "Al": [2.93]}, "bader_charge_e": -0.2, "largest_move_of_a_film_atom_Å": 0.09, "it_and_its_neighbours_Å": "Br 0.00 0.00 -2.95; Ru 2.11 0.00 -4.27; Ru 0.00 2.11 -4.27; Ru -2.11 0.00 -4.27; Ru 0.00 -2.11 -4.27; Ru 2.13 0.00 -1.18; Ru 0.00 2.14 -1.18; Ru 0.00 -2.14 -1.18; Ru -2.14 0.00 -1.18; Al 0.00 0.00 -5.87"}}, {"site_under_the_outermost_atoms_Å": 5.8, "the_guest_lies": "in the site", "formation_energy_eV": {"rev-vdW-DF2": 4.32, "RPBE": 5.06, "BEEF-vdW": 4.76, "r²SCAN+rVV10": 4.76, "range": "0.74 eV, 16% of their mean size", "signs": "agree"}, "in_rev-vdW-DF2": {"move_off_the_site_Å": 0.04, "height_over_the_clean_face's_outermost_atoms_Å": -5.76, "nearest_neighbours_Å": {"Ru": [2.56, 2.56, 2.56, 2.56, 2.58, 2.58, 2.58, 2.58], "Al": [3.02, 3.06, 3.1, 3.1, 3.1, 3.1]}, "bader_charge_e": -0.22, "largest_move_of_a_film_atom_Å": 0.12, "it_and_its_neighbours_Å": "Br 0.00 0.00 -5.76; Ru 0.00 2.09 -4.28; Ru -2.09 0.00 -4.28; Ru 0.00 -2.10 -4.28; Ru 2.10 0.00 -4.28; Ru 2.10 0.00 -7.25; Ru 0.00 -2.10 -7.25; Ru 0.00 2.11 -7.25; Ru -2.11 0.00 -7.25; Al 0.00 0.00 -8.78; Al 0.00 0.00 -2.69; Al 2.19 -2.19 -5.77; Al -2.19 2.19 -5.77; Al 2.19 2.19 -5.77; Al -2.19 -2.19 -5.77"}}], "doubts": ["Some of these results are doubtful; see the notes after them."], "notes_on_the_results": {"doubts": ["The state at 0.0 Å isn't the lowest that was found. A structure with the guest over 2.4 Å from the site lies 1.24 eV lower, in rev-vdW-DF2 on the structures' mesh, and such structures weren't sought for themselves."]}, "run_times": ["rev-vdW-DF2 single points on a crystal at several volumes in VASP, 2 runs (1 to 2 atoms): 364 to 379 s each on 16 vCPUs (AMD EPYC).", "RPBE single points on a crystal at several volumes in VASP, 2 runs (1 to 2 atoms): 19 to 29 s each on 16 vCPUs (AMD EPYC).", "BEEF-vdW single points on a crystal at several volumes in VASP, 2 runs (1 to 2 atoms): 347 to 378 s each on 16 vCPUs (AMD EPYC).", "r²SCAN+rVV10 single points on a crystal at several volumes in VASP, 2 runs (1 to 2 atoms): 96 to 100 s each on 16 vCPUs (AMD EPYC).", "a search with the learned potential PET-MAD, 4 runs (72 atoms): 42 to 66 s each on 16 vCPUs (AMD EPYC, Intel Xeon).", "rev-vdW-DF2 relaxation of a slab in VASP, with the learned potential PET-MAD choosing the steps, 6 runs (72 atoms): 925 to 1,344 s each on 16 vCPUs (AMD EPYC, Intel Xeon).", "rev-vdW-DF2 single point on a slab in VASP, with Bader's charges by critic2, 4 runs (72 atoms): 698 to 959 s each on 16 vCPUs (AMD EPYC).", "RPBE, BEEF-vdW and r²SCAN+rVV10 single points on a slab in VASP, 4 runs (72 atoms): 2,451 to 4,085 s each on 16 vCPUs (AMD EPYC, Intel Xeon).", "rev-vdW-DF2 test for spin in VASP, 4 runs (72 atoms): 2,073 to 2,282 s each on 16 vCPUs (AMD EPYC).", "rev-vdW-DF2 relaxation of a molecule, and its single points in four functionals, in VASP, 2 runs (2 atoms): 132 to 145 s each on 16 vCPUs (AMD EPYC)."]}